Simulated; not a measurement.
{"formula": "CuAlOTe", "space_group": "P4/nmm", "property": "lattice thermal conductivity", "of": {"temperature_K": 300}, "method": {"name": "harmonic phonons by finite displacements in r²SCAN", "program": "Our DFT code for the forces and phonopy 4.13 for the interpolation, with our own scripts for the force constants and sums", "known_error": "In our tests of r²SCAN, 11 of 136 crystals with a measured structure had an imaginary mode, and in 7 crystals whose lowest mode was at 20i to 73i cm⁻¹, VASP's lay within 9 cm⁻¹ of it."}, "notes": ["The electrons are smeared by 0.15 eV, which weakens any anomaly that comes from the Fermi surface.", "The k-points can move a metal's low modes far: in our tests a denser mesh raised one by half in one metal, and made a large imaginary one real in another.", "The spectrum is that of this magnetic state, and weak moments that the real metal lacks could hide an instability.", "The values leave out spin–orbit coupling.", "The remaining notes are on the crystal's structure and ground state.", "r²SCAN can give a metal moments that are too large, or that the real one lacks, and can choose the wrong order."], "caution": "The crystal's structure or ground state is in some doubt; see the notes after the results.", "structure": {"origin_choice": 2, "cell": {"a": 3.589, "c": 9.829}, "sites": [["Cu", "2a", 0.75, 0.25, 0], ["Al", "2c", 0.25, 0.25, 0.4222], ["O", "2b", 0.75, 0.25, 0.5], ["Te", "2c", 0.25, 0.25, 0.8064]], "relaxed_in": "r²SCAN", "starting_structure": "a calculated one from the Open Quantum Materials Database"}, "values": {"conductivity_W_per_m_K": null}, "ground_state": {"method": "r²SCAN", "program": "our DFT code", "energy_above_hull_meV_per_atom": 462, "magnetic_order": "ferromagnetic", "kind_of_order_is_decided_in_this_method": false}, "notes_on_the_results": {"notes": ["No conductivity was calculated, since the Boltzmann equation needs every phonon to be real.", "There are imaginary modes at 2 of the 6 wavevectors that were calculated. The lowest calculated mode is 51i cm⁻¹ at Z. It has 61% of its kinetic energy on Al and 32% on O, and moves the atoms mostly perpendicular to c. So in r²SCAN the crystal would distort at 0 K, but that functional can invent such a mode in a magnetic metal. In our test it gave a stable ferromagnet (hcp Co) a mode of about 250i cm⁻¹ in two codes, where PBEsol has a real one at 266 cm⁻¹. The interpolation between the waves goes down to 69i cm⁻¹, which may be its own error.", "The remaining notes are on the crystal's structure and ground state.", "The magnetic order is undecided, since no order with opposed spins was tried.", "The moments vanish in a run with spin–orbit coupling, so the magnetic order that is given may exist only without it."]}, "run_times": {"this_property": ["Our DFT code, r²SCAN single point (8 atoms, 800 k-points, spin-polarised): 44 s on 4 vCPUs (AMD EPYC).", "Our DFT code, r²SCAN single point, 43 runs (spin-polarised): from 25 s (8 atoms, 2,048 k-points) to 6.1 min (16 atoms, 1,024 k-points) on 16 vCPUs (AMD EPYC), summing to 2.1 h.", "phonopy, phonon spectrum and thermal properties from given force constants (8 atoms): 2 s on 4 vCPUs (AMD EPYC).", "phonopy, phonon density of states from given force constants (8 atoms): 2 s on 4 vCPUs (AMD EPYC).", "Together these used 33 vCPU-hours."]}}